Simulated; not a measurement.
{"formula": "Co4AlGe", "space_group": "Pmc2_1", "property": "relaxed structure and formation energy", "method": {"name": "r²SCAN", "program": "dft", "known_error": "On magnetic metals in our tests, it missed measured formation enthalpies by 0.08 eV per atom and volumes by 2% on average. Its competing phases and elements may have used one too. Put on one zero, their energies agreed within 0.13 meV per atom in nine of ten, but about one magnetic run in fifty ended in another state."}, "notes": ["A learned potential took the relaxation's first steps, and DFT finished it. No distortion of lower symmetry was looked for, except any that an order of spins or orbitals brings, so the crystal may be unstable against one.", "The hull is built from a list of measured and predicted phases of these elements, in the same method. Most of those were relaxed by a learned potential and then loosely by DFT, which in a few left the potential's cell as it was.", "In our tests the cohesive energies of 22 transition metals missed by 0.4 eV per atom on average, and a compound carries its elements' errors in proportion.", "The states at the Fermi level are averaged over about 0.1 eV.", "A label such as Co1 counts that element's sites, in the structure's order.", "The formation energy is relative to ferromagnetic fcc Co (lower in r²SCAN than its usual form), fcc Al and diamond Ge.", "Our list of phases has no other structure of this formula, so none was compared.", "r²SCAN puts the magnetic metals Cr, Fe and Co too low in energy beside many of their compounds, so one that has been made can seem unstable, most of all where that element is among its competing phases. In our tests, the formation energies of CoSb, Co₂P, Zr₂Co, HfCo₂, FeGe, FeSi and Cr₃Si lay about 0.1 to 0.2 eV per atom above measured ones, but those of Pt's alloys with Cr or Fe (CrPt₃, FePt, FePt₃ and Fe₃Pt) lay about as far below.", "r²SCAN can give a metal moments that are too large, or that the real one lacks, and can choose the wrong order."], "structure": {"cell": {"a": 3.866, "b": 7.274, "c": 4.903}, "sites": [["Co", "2a", 0, 0.0162, 0], ["Co", "2a", 0, 0.3134, 0.383], ["Co", "2b", 0.5, 0.162, 0.718], ["Co", "2b", 0.5, 0.5004, 0.5938], ["Al", "2a", 0, 0.356, 0.8653], ["Ge", "2b", 0.5, 0.1759, 0.2238]], "relaxed_in": "r²SCAN", "before_relaxation": {"source": "a guess, made by putting other elements into another crystal's structure, and relaxing or resizing it with learned potentials", "space_group": "Pmc2_1", "cell": {"a": 3.904, "b": 7.163, "c": 4.879}, "sites": [["Co", "2a", 0, 0.0128, 0], ["Co", "2a", 0, 0.3169, 0.3481], ["Co", "2b", 0.5, 0.1665, 0.6797], ["Co", "2b", 0.5, 0.4989, 0.5586], ["Al", "2a", 0, 0.3463, 0.835], ["Ge", "2b", 0.5, 0.1726, 0.1892]]}}, "values": {"formation_energy_eV_per_atom": -0.093, "energy_above_hull_meV_per_atom": 121, "cohesive_energy_eV_per_atom": 4.49, "band_gap_eV": 0.0, "states_at_fermi_level_per_eV_per_atom": 0.56, "unenhanced_sommerfeld_coefficient_mJ_per_K2_per_mol_of_atoms": 1.32, "density_g_per_cm3": 8.08, "volume_Å3_per_atom": 11.49, "magnetic_order": "ferromagnetic", "kind_of_order_is_decided_in_this_method": true, "net_moment_μB_per_formula_unit": 4.68, "dimensions_of_bonding": 3, "is_polar": true, "nearest_neighbours_Å": {"Co–Ge": 2.31, "Co–Al": 2.38, "Co–Co": 2.45}, "neighbours": {"Co1": "8 Co at 2.46 to 2.86 Å, 4 Ge (2 at 2.51 and 2 at 2.74 Å) and 1 Al at 2.56 Å", "Co2": "2 Ge at 2.31 Å, 3 Al (1 at 2.38, 1 at 2.41 and 1 at 2.56 Å) and 8 Co at 2.46 to 2.86 Å", "Co3": "3 Ge (1 at 2.43, 1 at 2.46 and 1 at 2.48 Å), 2 Al at 2.50 Å and 7 Co at 2.54 to 2.77 Å", "Co4": "1 Ge at 2.44 Å, 7 Co at 2.45 to 2.75 Å and 4 Al (2 at 2.47 and 2 at 2.57 Å)", "Al": "10 Co at 2.38 to 2.57 Å", "Ge": "10 Co at 2.31 to 2.74 Å"}, "shortest_distances_of_other_pairs_Å": {"Al–Ge": 2.92, "Al–Al": 3.22, "Ge–Ge": 3.54}, "lowest_mixture_of_other_formulas": [{"formula": "CoAl", "space_group": "Pm-3m", "share_of_atoms": 0.333, "formation_energy_eV_per_atom": -0.537, "structure_is_from": "the Materials Project"}, {"formula": "CoGe", "space_group": "Pnma", "share_of_atoms": 0.333, "formation_energy_eV_per_atom": -0.104, "structure_is_by_analogy": true}, {"formula": "Co", "share_of_atoms": 0.333}], "energy_above_that_mixture_meV_per_atom": 121}, "run_times": {"relaxation_and_ground_state": ["The learned potential PET-OMat, first guess at the structure, which DFT may not use (12 atoms): 12 s on 4 vCPUs (AMD EPYC).", "r²SCAN single point, 2 runs (12 atoms): 24 s (320 k-points, light settings) and 30 s (72 k-points, spin-polarised) on 4 vCPUs (AMD EPYC).", "r²SCAN single point, 26 runs (spin-polarised): from 13 s (12 atoms, 320 k-points, light settings) to 2.0 min (24 atoms, 320 k-points) on 16 vCPUs (AMD EPYC), summing to 17 min.", "r²SCAN relaxation, 2 runs (spin-polarised): 47 s (12 atoms, 280 k-points, 8 steps) and 1.7 min (24 atoms, 144 k-points, 7 steps) on 16 vCPUs (AMD EPYC).", "r²SCAN single point, 17 runs (spin-polarised, light settings): from 60 s (12 atoms, 320 k-points) to 11 min (24 atoms, 160 k-points) on 16 vCPUs (AMD EPYC), summing to 80 min.", "r²SCAN relaxation, with its SCF unconverged (12 atoms, 280 k-points, spin-polarised): 3.5 min on 16 vCPUs (AMD EPYC).", "r²SCAN relaxation (12 atoms, 280 k-points, spin-polarised, 7 steps): 19 min on 16 vCPUs (AMD EPYC).", "r²SCAN single point with band energies (12 atoms, 640 k-points, bands at 290 k-points, spin-polarised): 65 s on 16 vCPUs (AMD EPYC).", "Together these used 33 vCPU-hours."]}}